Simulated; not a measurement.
{"formula": "C4H3BF2LiNO4", "space_group": "Pnma", "property": "orbital make-up of the electronic states", "method": {"name": "r²SCAN+rVV10, with Löwdin's projections of the states", "program": "our DFT code", "known_error": "In our tests on 61 crystals, our DFT code and VASP agreed within 0.05 eV on a centre and 1 point on a share nine times in ten, but another choice of orbitals often changes a share by 10 to 60% of itself, and typically moves a centre by 0.1 eV, or by 0.3 for an early metal's d and 0.7 for a metal's p."}, "notes": ["Our DFT code projects the states on free atoms' orbitals, made orthogonal by Löwdin's method, and our own script averages over energy, so counts and shares are approximate.", "A shell's centre is the mean energy of the middle 80% of its filled states, over all its element's atoms, and its marks are the means around their 10% and 90% points. Its count includes its share of the bonds, so a formally empty shell has one too.", "What a shell has below the lowest energy that is counted, as in the 2s bands of N, O and F, is left out, so its count can be short.", "Energies are from the valence-band top, and states are counted down to −12 eV. A shell may have gaps between its marks, so its centre is a mean and needn't be a level. Weight in a distant band can pull a mark far out, and the centre too.", "The shares of the highest filled and the lowest empty state are means over any states that are degenerate with them. Those within 0.3 eV can differ, since a flatter band nearby can outweigh that state.", "The rest of the states lies in shells that aren't named, such as most elements' outer s, or in no orbital, as between the atoms. Most metals' empty p shells aren't projected on, so their neighbours' counts and shares take in part of that weight.", "The remaining notes are on the crystal's structure and ground state.", "The gap in r²SCAN+rVV10 is typically 20 to 30% too narrow, by our tests."], "structure": {"cell": {"a": 7.944, "b": 6.077, "c": 14.473}, "sites": [["Li", "4c", 0.0383, 0.25, 0.0291], ["B", "4c", 0.0824, 0.25, 0.6923], ["C", "4c", 0.1027, 0.25, 0.4158], ["C", "4c", 0.4224, 0.25, 0.0755], ["C", "8d", 0.0653, 0.1246, 0.8413], ["O", "8d", 0.0558, 0.0181, 0.9124], ["O", "8d", 0.0759, 0.0541, 0.7573], ["N", "4c", 0.2785, 0.25, 0.0664], ["H", "4c", 0.1378, 0.25, 0.3429], ["H", "8d", 0.1538, 0.1037, 0.4491], ["F", "4c", 0.2298, 0.25, 0.6436], ["F", "4c", 0.4426, 0.25, 0.8635]], "relaxed_in": "r²SCAN+rVV10", "starting_structure": "a measured one from the Crystallography Open Database"}, "values": {"filled_shells": {"B 2p": {"electrons_per_atom": 0.9, "centre_eV": -6.39, "lower_mark_eV": -8.4, "upper_mark_eV": -3.3}, "C 2p": {"electrons_per_atom": 2.3, "centre_eV": -4.45, "lower_mark_eV": -8.7, "upper_mark_eV": -1.2}, "O 2p": {"electrons_per_atom": 4.7, "centre_eV": -3.37, "lower_mark_eV": -7.9, "upper_mark_eV": -0.6}, "N 2p": {"electrons_per_atom": 3.6, "centre_eV": -1.9, "lower_mark_eV": -3.6, "upper_mark_eV": -0.9}, "H 1s": {"electrons_per_atom": 0.6, "centre_eV": -3.93, "lower_mark_eV": -5.7, "upper_mark_eV": -1.2}, "F 2p": {"electrons_per_atom": 5.5, "centre_eV": -3.57, "lower_mark_eV": -6.2, "upper_mark_eV": -2.0}}, "shares_within_0.3_eV_of_the_valence_band_top_percent": {"O 2p": 81, "C 2p": 9, "N 2p": 1, "the rest": 8}, "shares_within_0.3_eV_of_the_conduction_band_bottom_percent": {"C 2p": 47, "O 2p": 46, "F 2p": 1, "B 2p": 1, "the rest": 4}, "shares_of_the_highest_filled_state_percent": {"O 2p": 81, "C 2p": 10, "N 2p": 1, "the rest": 8}, "shares_of_the_lowest_empty_state_percent": {"C 2p": 47, "O 2p": 46, "F 2p": 1, "B 2p": 1, "the rest": 5}}, "ground_state": {"method": "r²SCAN+rVV10", "program": "our DFT code", "energy_above_hull_meV_per_atom": 183, "magnetic_order": "none"}, "notes_on_the_results": {"notes": ["The remaining notes are on the crystal's structure and ground state.", "Its volume ends 5% smaller than in the measured structure from which it began. The calculation leaves out thermal and zero-point expansion."]}, "run_times": {"this_property": ["Our DFT code, r²SCAN+rVV10 single point with density of states (64 atoms, 48 k-points, 252-point k-mesh for the density of states): 92 s on 16 vCPUs (AMD EPYC)."]}}